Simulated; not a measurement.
{"formula": "GdDyCu2O2Se2", "space_group": "P4mm", "property": "band gap", "method": {"name": "HSE06, without phonons or spin–orbit coupling", "program": "our DFT code", "known_error": "In our tests on 80 compounds of Cu or Ag, HSE06 missed the measured gap by 0.35 eV on average, and was usually too narrow."}, "notes": ["Whether the gap is direct is judged in the zone of the magnetic cell, which is twice as large as the crystal's primitive cell and folds its bands.", "Real 4f levels can lie within the gap, and absorb light below it.", "HSE06 with spin–orbit coupling isn't set up here for magnets.", "The remaining notes are on the crystal's structure and ground state.", "Dy is calculated as trivalent, with its 4f electrons held in the core, so their moment and levels are left out. Its PAW file is pslibrary's, regenerated with an added f projector that was set by agreement with VASP.", "r²SCAN binds monovalent Cu in oxides too weakly against divalent Cu and the metal, by about 0.1 eV for each Cu atom in our test against measurement. So it makes Cu₂O unstable against CuO and Cu, though the real one is stable.", "r²SCAN can choose the wrong magnetic order, or give one to a crystal that really has none."], "values": {"band_gap_eV": 2.41, "gap_type": "direct", "least_direct_gap_eV": 2.41, "band_gap_with_spin_orbit_eV": null}, "structure": {"cell": {"a": 3.885, "c": 8.734}, "sites": [["Gd", "1a", 0, 0, 0], ["Dy", "1b", 0.5, 0.5, 0.2607], ["Cu", "2c", 0.5, 0, 0.6306], ["O", "2c", 0.5, 0, 0.1344], ["Se", "1a", 0, 0, 0.4508], ["Se", "1b", 0.5, 0.5, 0.8116]], "relaxed_in": "r²SCAN", "starting_structure": "a calculated one from the Open Quantum Materials Database"}, "ground_state": {"method": "r²SCAN", "program": "our DFT code", "energy_above_hull_meV_per_atom": 6, "band_gap_eV": 1.74, "magnetic_order_without_the_4f_moments_of_Dy": "antiferromagnetic"}, "run_times": {"this_property": ["Our DFT code, HSE06 single point with band energies (16 atoms, 32 k-points, bands at 1 k-point, spin-polarised): 5.1 min on 16 vCPUs (Intel Xeon)."]}}